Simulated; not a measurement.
{"formula": "LaF3", "space_group": "P-3c1", "property": "Seebeck coefficient against doping and temperature", "of": {"carriers": "electrons"}, "method": {"name": "Boltzmann equation at a constant relaxation time, on HSE06's bands with spin–orbit coupling", "program": "The DFT code and BoltzTraP2 26.3.1", "known_error": "In our only tests with gaps over 1 eV in r²SCAN, on three oxides and TiCoSb, whose gaps reach 2.2 eV, it fell short of all 14 measured coefficients, typically by a third. Our tests had bands that were fitted to HSE06's levels at fewer k-points."}, "notes": ["Each mass is that of one parabolic band with as many electrons and the same conductivity or Seebeck coefficient.", "The values without an axis are for grains of all orientations side by side.", "While one sign of carrier conducts, the coefficient depends on how the relaxation time changes with energy, and not on its length. The second set of values has scattering in proportion to the density of states, which in doped crystals missed measurements by more, nearly always falling short, and sometimes had the wrong sign.", "Doping only moves the Fermi level in the static crystal's bands, which is crude at 10²¹ per cm³. Phonon drag and polarons are left out, and whether the crystal can be so doped or so heated isn't calculated.", "The remaining notes are on the crystal's structure and ground state.", "The gap of a halide in r²SCAN is typically 25 to 35% too narrow, by our tests."], "caution": "Some of these results are doubtful; see the notes after them.", "values": {"net_doping_per_cm3": [1e+18, 1e+19, 1e+20, 1e+21], "seebeck_coefficient_microvolt_per_K": {"300 K": [-821, -622, -424, -224], "600 K": [-883, -685, -486, -288], "900 K": [-924, -725, -527, -328]}, "seebeck_coefficient_with_scattering_by_density_of_states_microvolt_per_K": {"300 K": [-800, -602, -403, -203], "600 K": [-865, -666, -468, -269], "900 K": [-906, -707, -509, -310]}, "seebeck_coefficient_by_axis_microvolt_per_K": {"a": {"300 K": [-816, -617, -419, -218], "600 K": [-876, -678, -479, -280], "900 K": [-916, -717, -519, -320]}, "c": {"300 K": [-924, -725, -527, -328], "600 K": [-955, -757, -558, -359], "900 K": [null, null, null, null]}}, "conductivity_over_relaxation_time_1e18_per_ohm_m_s": {"300 K": [0.00084, 0.0084, 0.083, 0.77], "600 K": [0.00029, 0.0029, 0.029, 0.28], "900 K": [0.00015, 0.0015, 0.015, 0.14]}, "conductivity_over_relaxation_time_by_axis_1e18_per_ohm_m_s": {"a": {"300 K": [0.0012, 0.012, 0.12, 1.1], "600 K": [0.0004, 0.004, 0.04, 0.38], "900 K": [0.00019, 0.0019, 0.019, 0.19]}, "c": {"300 K": [0.00012, 0.0012, 0.012, 0.12], "600 K": [8.3e-05, 0.00083, 0.0083, 0.082], "900 K": [null, null, null, null]}}, "fermi_level_above_the_conduction_band_bottom_eV": {"300 K": [-0.21, -0.15, -0.09, -0.03], "600 K": [-0.48, -0.36, -0.24, -0.12], "900 K": [-0.77, -0.59, -0.41, -0.23]}, "conductivity_mass_in_electron_masses": {"300 K": [34, 34, 34, 37], "600 K": [96, 96, 97, 100], "900 K": [190, 190, 190, 200]}, "seebeck_mass_in_electron_masses": {"300 K": [13, 13, 13, 12], "600 K": [10, 10, 10, 9.9], "900 K": [9.3, 9.3, 9.3, 9.1]}, "highest_power_factor_over_relaxation_time_1e10_W_per_m_K2_s": {"300 K": 3.9, "600 K": 2.3, "900 K": 1.5}, "doping_at_that_power_factor_per_cm3": {"300 K": 1e+21, "600 K": 1e+21, "900 K": 1e+21}, "seebeck_coefficient_at_that_power_factor_microvolt_per_K": {"300 K": -224, "600 K": -288, "900 K": -328}, "gap_of_these_bands_eV": 9.69}, "structure": {"cell": {"a": 7.184, "c": 7.35}, "sites": [["La", "6f", 0.3419, 0, 0.25], ["F", "2a", 0, 0, 0.25], ["F", "4d", "1/3", "2/3", 0.1828], ["F", "12g", 0.0562, 0.3678, 0.9187]], "relaxed_in": "r²SCAN", "starting_structure": "a measured one from the Crystallography Open Database"}, "ground_state": {"method": "r²SCAN", "program": "dft", "energy_above_hull_meV_per_atom": 0, "magnetic_order": "none"}, "notes_on_the_results": {"notes": ["The electrons are so heavy that they may hop rather than move in bands, which the calculation assumes.", "HSE06's levels were calculated at every k-point. A rough fit to them, from r²SCAN's bands, served only to choose the first of those k-points.", "The bands have a gap of 9.69 eV, against a gap of 6.96 eV in r²SCAN with spin–orbit coupling. HSE06 places f bands only roughly, so these results would be unreliable if the narrow f bands of La lay near a band edge, which this calculation doesn't tell.", "Within 0.3 eV of their bottom, the conduction bands have minima at A (one valley, shared by 2 bands), at Γ (one valley, 0.06 eV higher), at M (one valley, 0.08 eV higher), at K (one valley, 0.10 eV higher) and further off at other points. Valleys with a barrier of under 15 meV between them count as one. Where two bands cross, the interpolation can make the crossing look like a valley.", "The sums count the calculated bands' states within 1.2 eV of the band edges, with BoltzTraP2's limit on the Fermi function's argument (fd._FD_XMAX) set to 60. For the second set, our script finds the mean squared velocity at each energy in bins of 0.005 meV, on up to eight randomly shifted k-meshes. Some of the higher conduction bands in that range were left out, which can make the values at 900 K slightly off.", "BoltzTraP2 interpolated the bands from 46 k-points that symmetry leaves distinct, and misses further points near the edges by about 2 meV. As a check, the sums were repeated with those further points in the interpolation, with other random shifts. That changes the given tables of Seebeck coefficients and conductivities by 8% or less, with a coefficient's size taken as at least 86 μV/K and at most 500. Any that it changes by over 10%, or doesn't give, is null, as is an axis's coefficient wherever its conductivity is. So is any mass or power factor that rests on one, or itself changes by over 10%, or whose best doping isn't settled.", "The highest power factor is sought among the dopings of 10¹⁷ to 10²¹ per cm³ that give the coefficient the carriers' own sign, and leave the Fermi level within 0.5 eV of the gap. At 300, 600 and 900 K it is still rising at one of those limits."]}, "run_times": {"this_property": ["r²SCAN+SOC single point with band energies, 4 runs (24 atoms, 36 k-points): from 18 s (bands at 6 k-points) to 61 s (bands at 58 k-points) on 16 vCPUs (AMD EPYC), summing to 2.2 min.", "Gaussian-process model of a hybrid's correction to the bands, 3 runs: 1 to 2 s each on 4 vCPUs, summing to 5 s.", "HSE06+SOC single point with band energies, 7 runs (24 atoms, 18 k-points, light settings): from 1.8 min (bands at 6 k-points) to 12 min (bands at 39 k-points) on 32 vCPUs, summing to 29 min.", "BoltzTraP2, band interpolation and Boltzmann transport, 2 runs (24 atoms, 51 bands): 1.8 min (46 irreducible k-points) and 2.0 min (78 irreducible k-points) on 4 vCPUs (Intel Xeon).", "BoltzTraP2, band interpolation and search for valleys (24 atoms, 51 bands, 46 irreducible k-points): 3 s on 4 vCPUs (Intel Xeon).", "Together these used 16 vCPU-hours."]}}